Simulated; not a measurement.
{"formula": "La5Pb3I", "space_group": "P6_3/mcm", "property": "relaxed structure and formation energy", "method": {"name": "r²SCAN", "program": "our DFT code", "known_error": "On alloys and other crystals with few anions or none in our tests, it missed measured formation enthalpies by 0.05 eV per atom and volumes by 1.5% on average. Its competing phases and elements may have used one too. Put on one zero, their energies agreed within 0.13 meV per atom in nine of ten, but about one magnetic run in fifty ended in another state."}, "notes": ["A learned potential took the relaxation's first steps, and DFT finished it. No distortion of lower symmetry was looked for, except any that an order of spins or orbitals brings, so the crystal may be unstable against one.", "The values with spin–orbit coupling rest on a further run, with no atom moved and the spins started along c. All the others leave it out. In our tests on six compounds, our DFT code and VASP differed by 0.01 eV per atom on average in the coupling's effect on the formation energy.", "The hull is built from a list of measured and predicted phases of these elements, in the same method. Most of those were relaxed by a learned potential and then loosely by DFT, which in a few left the potential's cell as it was.", "Without spin–orbit coupling, which lowers free atoms of Tl, Pb, Bi and Po, the cohesive energy is too high.", "The states at the Fermi level are averaged over about 0.1 eV.", "A label such as La1 counts that element's sites, in the structure's order.", "The formation energy is relative to double hcp La, fcc Pb and solid I₂.", "Our list of phases has no other structure of this formula, so none was compared.", "r²SCAN can give a metal moments that are too large, or that the real one lacks, and can choose the wrong order."], "caution": "Some of these results are doubtful; see the notes after them.", "values": {"formation_energy_eV_per_atom": -0.959, "energy_above_hull_meV_per_atom": 0, "cohesive_energy_eV_per_atom": 4.22, "band_gap_eV": 0.0, "states_at_fermi_level_per_eV_per_atom": 0.43, "unenhanced_sommerfeld_coefficient_mJ_per_K2_per_mol_of_atoms": 1.03, "density_g_per_cm3": 7.89, "volume_Å3_per_atom": 33.73, "magnetic_order": "ferromagnetic", "kind_of_order_is_decided_in_this_method": true, "net_moment_μB_per_formula_unit": 2.02, "formation_energy_with_spin_orbit_eV_per_atom": -0.974, "band_gap_with_spin_orbit_eV": 0.0, "states_at_fermi_level_with_spin_orbit_per_eV_per_atom": 0.46, "dimensions_of_bonding": 3, "is_polar": false, "nearest_neighbours_Å": {"La–I": 3.27, "La–Pb": 3.34}, "neighbours": {"La1": "6 Pb at 3.56 Å and 8 La (2 at 3.60 and 6 at 4.02 Å)", "La2": "2 I at 3.27 Å, 5 Pb (1 at 3.34, 2 at 3.39 and 2 at 3.76 Å) and 4 La at 4.02 Å", "Pb": "9 La at 3.34 to 3.76 Å", "I": "6 La at 3.27 Å [ILa₆ octahedron]"}, "lowest_mixture_of_other_formulas": [{"formula": "La4Pb3", "space_group": "I-43d", "share_of_atoms": 0.518, "formation_energy_eV_per_atom": -0.848, "structure_is_from": "the Materials Project"}, {"formula": "PbLa3I3", "space_group": "I4_132", "share_of_atoms": 0.259, "formation_energy_eV_per_atom": -1.379, "structure_is_from": "the Materials Project"}, {"formula": "La2Pb", "space_group": "I4/mmm", "share_of_atoms": 0.222, "formation_energy_eV_per_atom": -0.672, "structure_is_by_analogy": true}], "energy_above_that_mixture_meV_per_atom": -12}, "measured": ["Measured at an unlisted temperature: a = 9.736 Å and c = 6.947 Å (Zeitschrift für Kristallographie - New Crystal Structures 219, 87, 2004; COD 8100095). The relaxed volume is 6.5% larger. In the measured cell, the relaxed fractional coordinates put every atom within 0.07 Å of its measured place.", "Measured: volume 31.68 Å³/atom (293 K, diffraction)."], "structure": {"cell": {"a": 9.863, "c": 7.207}, "sites": [["La", "4d", "1/3", "2/3", 0], ["La", "6g", 0.2769, 0, 0.25], ["Pb", "6g", 0.6157, 0, 0.25], ["I", "2b", 0, 0, 0]], "relaxed_in": "r²SCAN", "before_relaxation": {"source": "a measured one from the Crystallography Open Database", "space_group": "P6_3/mcm", "cell": {"a": 9.736, "c": 6.947}, "sites": [["La", "4d", "1/3", "2/3", 0], ["La", "6g", 0.2699, 0, 0.25], ["Pb", "6g", 0.6159, 0, 0.25], ["I", "2b", 0, 0, 0]]}}, "notes_on_the_results": {"notes": ["Its volume ends 6% larger than in the measured structure from which it began, which is beyond the usual error.", "The relaxed crystal is itself among the listed phases, one from the Materials Project, and the Materials Project or the COD lists a sample in its space group."]}, "run_times": {"relaxation_and_ground_state": ["Our DFT code, r²SCAN single point, 2 runs (18 atoms): 26 s (96 k-points, light settings) and 53 s (36 k-points, spin-polarised) on 4 vCPUs (AMD EPYC).", "Our DFT code, r²SCAN single point, 12 runs (spin-polarised): from 24 s (18 atoms, 96 k-points, light settings) to 1.9 min (36 atoms, 105 k-points) on 16 vCPUs (AMD EPYC), summing to 12 min.", "Our DFT code, r²SCAN relaxation, 2 runs (spin-polarised): 46 s (18 atoms, 80 k-points, 5 steps) and 74 s (36 atoms, 36 k-points, 4 steps) on 16 vCPUs (AMD EPYC).", "Our DFT code, r²SCAN single point, 2 runs (18 atoms, 96 k-points, spin-polarised, light settings): 1.8 to 2.9 min each on 16 vCPUs (AMD EPYC).", "Our DFT code, r²SCAN single point with band energies (18 atoms, 175 k-points, bands at 64 k-points, spin-polarised): 3.2 min on 16 vCPUs (AMD EPYC).", "Our DFT code, r²SCAN single point with density of states (18 atoms, 36 k-points, 288-point k-mesh for the density of states, spin-polarised): 30 s on 16 vCPUs (AMD EPYC).", "Our DFT code, r²SCAN+SOC single point with density of states (18 atoms, 36 k-points, 288-point k-mesh for the density of states): 7.5 min on 16 vCPUs (AMD EPYC).", "Together these used 8.0 vCPU-hours."]}}